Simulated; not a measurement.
{"formula": "TiSnS4", "space_group": "C2/m", "property": "dielectric response", "method": {"name": "r²SCAN perturbation theory for the field, and r²SCAN+rVV10 finite displacements for the vibrations, at 0 K", "program": "dft", "known_error": "In our tests against measurements, in r²SCAN, electronic permittivities were typically 5% off (81 crystals)."}, "notes": ["HSE06, or a U, can also open a gap in a crystal that is really a metal, and an insulator's response then doesn't apply to it.", "The remaining notes are on the crystal's structure and ground state.", "The ground state's two gaps alone don't show whether spin–orbit coupling has inverted the bands."], "caution": "The crystal's structure or ground state is in some doubt; see the notes after the results.", "values": {"static_permittivity": null, "electronic_permittivity": null, "ionic_permittivity": null, "refractive_index": null, "principal_refractive_indices": null, "birefringence": null, "reflectance_below_the_gap": null, "electronic_polarisability_Å3_per_formula_unit": null, "static_permittivity_tensor": null, "electronic_permittivity_tensor": null, "born_charges_e": null, "infrared_active_frequencies_cm-1": null, "permittivity_that_each_adds": null, "other_optical_frequencies_cm-1": null, "highest_polar_longitudinal_frequency_cm-1": null}, "structure": {"cell": {"a": 13.17, "b": 3.535, "c": 6.239, "beta": 117.33}, "sites": [["Ti", "2a", 0, 0, 0], ["Sn", "2d", 0, 0.5, 0.5], ["S", "4i", 0.1229, 0, 0.4444], ["S", "4i", 0.38, 0, 0.0343]], "relaxed_in": "r²SCAN+rVV10", "starting_structure": "a calculated one from the Alexandria database"}, "ground_state": {"method": "r²SCAN+rVV10", "program": "dft", "energy_above_hull_meV_per_atom": 74, "magnetic_order": "none"}, "notes_on_the_results": {"notes": ["No permittivity is given. In r²SCAN+rVV10 the crystal has no gap, so it screens a steady field completely.", "The crystal has no gap in r²SCAN+rVV10, and a separate run found one of 0.56 eV in HSE06. Band gap in HSE06, with spin–orbit coupling: 0.55 eV, against 0.56 eV without it. With it the least direct gap is 1.25 eV.", "The remaining notes are on the crystal's structure and ground state.", "The ground state's bands, in r²SCAN+rVV10, touch or overlap only slightly, and that functional can close a real gap."]}}